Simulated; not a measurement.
{"formula": "Lu3Ga5O12", "space_group": "Ia-3d", "property": "point defect", "of": {"defect": "Lu vacancy"}, "method": {"name": "r²SCAN supercell at one k-point, searched from several starting structures in PBEsol, corrected for its size, and set against HSE06's band edges", "program": "VASP 6.6.1, with our DFT code for the band edges and the permittivity, and pydefect 0.10.1 for the correction", "known_error": "This sort of defect wasn't checked systematically, but donors' levels deeper than 0.1 eV were 0.4 eV from measured ones on average, and anion vacancies' 0.6 eV, and localised holes were up to 0.8 eV too deep; formation energies were 0.5 eV off for Schottky and Frenkel pairs, nearly all in halides, and a like calculation of neutral oxygen vacancies was 0.8 eV off."}, "notes": ["At a charge of −1 or above, the vacancy's holes can bond the anions around it in many ways. So further starting structures brought those anions together, or moved one towards the empty site. The most promising new structures, if any, were also relaxed in r²SCAN, and count where it finds them clearly lower. A still lower one isn't ruled out.", "The remaining notes are on the crystal's structure and ground state.", "The gap in r²SCAN is typically 20 to 30% too narrow, by our tests."], "caution": "Some of these results are doubtful; see the notes after them.", "structure": {"cell": {"a": 12.172}, "sites": [["Lu", "24c", 0.125, 0, 0.25], ["Ga", "16a", 0, 0, 0], ["Ga", "24d", 0.375, 0, 0.25], ["O", "96h", 0.0266, 0.0569, 0.6505]], "relaxed_in": "r²SCAN", "starting_structure": "a calculated one from the Materials Project"}, "values": {"host_band_gap_eV": 5.2, "stable_charges": null, "transition_levels": [{"charges": "-1/-2", "above_valence_band_eV": null, "below_conduction_band_eV": null}, {"charges": "-2/-3", "above_valence_band_eV": 2.2, "below_conduction_band_eV": 3.01, "kind": "hole localised at the defect"}], "formation_energy_with_fermi_level_at_valence_band_top_eV": {"+3": 6.16, "-1": null, "-2": 9.21, "-3": 11.41}, "formation_energy_with_fermi_level_in_mid_gap_eV": 3.6, "growth_for_these_energies": {"favours_the_defect": "most", "chemical_potentials_from_elements_at_0_K_eV": {"Lu": -8.25}, "in_equilibrium_with": ["O₂ gas at 1000 K and 1 bar", "solid Ga₂O₃ from the Materials Project"]}, "opposite_growth": {"chemical_potentials_from_elements_at_0_K_eV": {"Lu": -4.28}, "in_equilibrium_with": ["elemental Ga", "solid Lu₂O₃ from the Materials Project"], "adds_to_formation_energy_eV": 3.97}, "unpaired_electrons": {"-2": 1, "-3": 0}, "capture_of_a_carrier": {"charge_before": -2, "captures": "electron", "zero_phonon_line_eV": 3.01, "relaxation_energy_eV": 1.23, "mean_phonon_energy_meV": 51, "huang_rhys_factor": 24.2, "classical_barrier_to_nonradiative_capture_eV": 0.65, "emission_peak_if_radiative_eV": 1.78, "emission_width_at_300_K_eV": 0.68}}, "ground_state": {"method": "r²SCAN", "program": "our DFT code", "energy_above_hull_meV_per_atom": 0, "magnetic_order": "none"}, "notes_on_the_results": {"notes": ["Charges from +3 to −3 were calculated, in a supercell of 80 atoms whose images lie 10.5 Å apart. There, at one mean-value k-point, away from Γ, VASP relaxed 54 defect structures with PBEsol, and then, with r²SCAN, the best at each charge that the defect held. A relaxation stops, often at its first step in the second functional, once it is predicted to gain under 4 meV more in the first or 8 meV in the second, and that gain is counted. One that runs out of steps may have up to 50 meV left. The size correction (after Kumagai and Oba) uses a static permittivity of 13.2.", "Aligned by the mean electrostatic potential, HSE06's valence-band top lies 0.84 eV below r²SCAN's, and its conduction-band bottom 0.33 eV above r²SCAN's, whose gap is 4.04 eV with the supercell's settings. Unless it is said below, a deep level stays put while those edges move, so its depth changes by that edge's shift.", "At the level (−2/−3) the hole is localised on a single O (one with 2 Ga and 1 Lu neighbours). Its energy is taken from the orbital that it empties, in the distorted cell with that orbital filled, since r²SCAN would spread it out, and moves with the valence-band top from r²SCAN to HSE06.", "At a charge of −3, its 8 nearest O (at first 2.31 to 2.39 Å away) move about 0.2 Å outwards. At a charge of +3, one O atom nearby moves 2.6 Å, into the empty site, and then has 2 O at 1.48 to 1.51 Å, and 5 atoms have between them formed 3 O–O bonds of 1.48 to 1.51 Å. At a charge of −2 the defect has the localised hole. 78% of its orbital is on one O, with 7% on another O nearby. The first O's 2 bonds to Ga, of 1.80 to 1.93 Å, lengthen by between 0.07 and 0.16 Å, and its bond to Lu, of 2.25 Å, lengthens by 0.17 Å.", "At a charge of −2 the defect can capture an electron from the conduction-band bottom, which frees 3.01 eV. The atoms then move, by 2.9 amu^½ Å in mass-weighted distance, and give 1.23 eV to phonons, so the emission peaks at 1.78 eV. Of that relaxation, 0.38 eV is the correction for the cell's size, mostly for the ions' polarisation beyond it. The motion and its forces are only those within the cell. By the forces that set off that motion, the phonons' mean energy is 51 meV, and so the Huang–Rhys factor is 24. That makes the band 0.59 eV wide at half its height in the cold, and 0.68 eV at 300 K. The two states' parabolas cross 0.65 eV up, which is the classical barrier to capture without light. Any error in HSE06's gap passes into these energies. Stiff modes rule the phonons' mean energy, so the Huang–Rhys factor is a lower bound. In our tests in GaN, this method's emission peaks were 0.15 to 0.9 eV too low.", "These further numbers aren't settled. States at a charge of +2, +1, 0 and −1 aren't counted, since this method can't put a further, loosely held hole on the same footing as the trapped first one. If they are counted, then by r²SCAN's own states, at +3, +2, +1, 0, −1, −2 and −3, without the trapped one, (+2/+1) lies 0.18 eV above the valence-band top, (+1/0) lies 0.97 eV above the valence-band top, (0/−1) lies 1.06 eV above the valence-band top and (−1/−2) lies 1.58 eV above the valence-band top.", "The charge +2 came out stable among r²SCAN's own states, so the level that skips it may be false. The charge +1 came out stable among r²SCAN's own states, so the level that skips it may be false. By this method a hole also traps itself in the perfect crystal, by 0.48 eV, so no more than the rest of its depth binds it to the defect. Whether a charge more positive than −1 is stable isn't known, since that turns on an energy that this method can't give.", "These numbers aren't settled, and are only for information. The charges that came out stable are +3, −2 and −3. With the Fermi level at the valence-band top, the formation energy came out at 8.96 eV or less at a charge of −1. A bound isn't a run's energy, but that of the next charge with a weakly bound carrier added. Counted from the valence-band top, the runs put the level (+3/−2) at 0.61 eV.", "O₂ is taken as no richer than at 1000 K and 1 bar, and all else is at 0 K. With the Fermi level less than 1.40 eV below the conduction-band bottom its energy is below zero, so it would form until it had pushed the Fermi level back.", "The size correction reaches 2.0 eV, so the energy at a charge of −3 is less sure. Only the nearest neighbours are listed, so longer bonds may be left out. HSE06 often makes so wide a gap too narrow, by a few tenths of an eV or, in the widest, by over 2 eV, so levels may lie further from one edge or both than is given, and one just inside the true gap may be missed. The edges' error also passes into the formation energies of charged states, and of those with a shallow or localised carrier."]}, "run_times": {"this_property": ["Our DFT code, r²SCAN single point (80 atoms, 3×3×3 k-mesh): 17 s on 16 vCPUs (AMD EPYC).", "Our DFT code, HSE06 single point (80 atoms, 2×2×2 k-mesh): 3.9 min on 32 vCPUs (AMD EPYC).", "Our DFT code, r²SCAN single point with band energies (80 atoms, 3×3×3 k-mesh, bands at 4 k-points): 20 s on 16 vCPUs (AMD EPYC).", "Our DFT code, r²SCAN DFPT Γ-point phonons, permittivity and Born charges with their ground state (80 atoms, 3×3×3 k-mesh, further k-points of its own for the field's response): 8.7 min on 16 vCPUs (AMD EPYC).", "pydefect, finite-size charge corrections, 70 runs: 2 to 4 s each on 4 vCPUs, summing to 2.5 min.", "Its runs, timed or not, include those on the perfect crystal, and any on an element, but not those behind its hull of competing phases."]}}